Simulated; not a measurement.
{"formula": "Zr6PdAs2", "space_group": "P-62m", "property": "plasma frequency and Fermi velocity", "method": {"name": "r²SCAN", "program": "The DFT code and BoltzTraP2 26.3.1", "known_error": "In our tests on 28 metals, its plasma frequencies missed the measured ones by 13% in the median and were mostly too high, most of all in the magnets Fe and FeSn, at 1.7 and 2.6 times the measured."}, "notes": ["BoltzTraP2 interpolated the bands from 120 irreducible k-points. The sums over the Fermi surface are at 300 K, without spin–orbit coupling. The plasma frequency is Drude's, unscreened. All electrons are taken to have one mean free path λ, which isn't calculated. Correlations that make electrons heavier are left out."], "values": {"plasma_frequency_eV": 3.26, "rms_fermi_velocity_1e5_m_per_s": 3.36, "resistivity_times_mean_free_path_1e-16_ohm_m2": 16.1, "lowest_plasma_frequency_eV": 2.35, "highest_plasma_frequency_eV": 4.57, "resistivity_times_mean_free_path_along_best_axis_1e-16_ohm_m2": 8.38, "resistivity_times_mean_free_path_along_worst_axis_1e-16_ohm_m2": 30.0}, "structure": {"cell": {"a": 7.56, "c": 3.664}, "sites": [["Zr", "3f", 0.4146, 0, 0], ["Zr", "3g", 0.742, 0, 0.5], ["Pd", "1a", 0, 0, 0], ["As", "2d", "1/3", "2/3", 0.5]], "relaxed_in": "r²SCAN", "starting_structure": "a calculated one from the Open Quantum Materials Database"}, "ground_state": {"method": "r²SCAN", "program": "dft", "energy_above_hull_meV_per_atom": 40, "magnetic_order": "none"}, "notes_on_the_results": {"notes": ["The plasma frequency is 2.35 eV in the ab plane and 4.57 along c, with a root mean square of 3.26. On their own k-mesh, these sums have 0.73 states per eV and atom at the Fermi level.", "The resistivity times λ is 30.0 × 10⁻¹⁶ Ω m² in the ab plane and 8.38 along c, with a harmonic mean of 16.1."]}, "run_times": {"this_property": ["r²SCAN single point with band energies (9 atoms, 297 k-points, bands at 49 k-points): 27 s on 4 vCPUs (AMD EPYC).", "r²SCAN single point with band energies, 2 runs (9 atoms, 297 k-points): 11 s (bands at 120 k-points) and 28 s (bands at 320 k-points) on 16 vCPUs (AMD EPYC).", "BoltzTraP2, band interpolation and Boltzmann transport, 2 runs (9 atoms, 8 bands): 3 s (49 irreducible k-points) and 3 s (120 irreducible k-points) on 4 vCPUs (AMD EPYC).", "Together these used 13 vCPU-minutes."]}}